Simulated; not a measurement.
{"formula": "Sr3Ir2In3", "space_group": "Cmcm", "property": "orbital make-up of the electronic states", "method": {"name": "r²SCAN, with Löwdin's projections of the states", "program": "our DFT code", "known_error": "In our tests on 61 crystals, our DFT code and VASP agreed within 0.05 eV on a centre and 1 point on a share nine times in ten, but another choice of orbitals often changes a share by 10 to 60% of itself, and typically moves a centre by 0.1 eV, or by 0.3 for an early metal's d and 0.7 for a metal's p."}, "notes": ["Our DFT code projects the states on free atoms' orbitals, made orthogonal by Löwdin's method, and our own script averages over energy, so counts and shares are approximate.", "A shell's centre is the mean energy of the middle 80% of its filled states, over all its element's atoms, and its marks are the means around their 10% and 90% points. Its count includes its share of the bonds, so a formally empty shell has one too.", "Energies are from the Fermi level, and states are counted down to −12 eV, or −17 for In 5s and In 5p. A shell may have gaps between its marks, so its centre is a mean and needn't be a level. Weight in a distant band can pull a mark far out, and the centre too.", "Densities of states are of both spins, and are converged to about 5%, except beside narrow peaks and in dips. Those at the Fermi level are averaged over about 0.1 eV, so beside a steep edge they take in its tail.", "The rest of the states lies in shells that aren't named, such as most elements' outer s, or in no orbital, as between the atoms. Most metals' empty p shells aren't projected on, so their neighbours' counts and shares take in part of that weight.", "The empty d shell of Sr is projected on for the shares, and not for the counts.", "The d shell of Sr is wide enough to take in part of the neighbours' states, so its weight at the Fermi level can be too high.", "These states are calculated without spin–orbit coupling, which would split In 5p and Ir 5d."], "structure": {"cell": {"a": 4.49, "b": 11.657, "c": 16.677}, "sites": [["Sr", "4c", 0, 0.1445, 0.25], ["Sr", "8f", 0, 0.4378, 0.1063], ["Ir", "8f", 0, 0.2736, 0.6115], ["In", "4c", 0, 0.8455, 0.25], ["In", "8f", 0, 0.1577, 0.0358]], "relaxed_in": "r²SCAN", "starting_structure": "a calculated one from the Alexandria database"}, "values": {"filled_shells": {"Ir 5d": {"electrons_per_atom": 8.4, "centre_eV": -1.95, "lower_mark_eV": -3.1, "upper_mark_eV": -1.0}, "In 5s": {"electrons_per_atom": 1.4, "centre_eV": -5.57, "lower_mark_eV": -7.4, "upper_mark_eV": -2.0}, "In 5p": {"electrons_per_atom": 2.4, "centre_eV": -2.2, "lower_mark_eV": -4.7, "upper_mark_eV": -0.3}}, "states_at_the_fermi_level_per_eV_per_atom": 0.68, "mean_states_per_eV_per_atom_in_ranges_from_the_fermi_level": {"−1.5 to 0 eV": 0.62, "−0.3 to 0 eV": 0.66, "0 to 0.3 eV": 0.62, "0 to 1.5 eV": 0.58}, "shares_at_the_fermi_level_percent": {"In 5p": 39, "Sr 4d": 26, "Ir 5d": 24, "In 5s": 2, "the rest": 9}, "states_at_the_fermi_level_per_eV_per_atom_of_its_element": {"Sr 4d": 0.48, "Ir 5d": 0.65, "In 5s": 0.045, "In 5p": 0.71}}, "ground_state": {"method": "r²SCAN", "program": "our DFT code", "energy_above_hull_meV_per_atom": 46, "magnetic_order": "none"}, "notes_on_the_results": {"notes": ["Within 1.5 eV of the Fermi level the density of states, per eV and atom and averaged over about 0.1 eV, is highest (1.77) at the lower end of that range. Within 1.5 eV of the Fermi level it is lowest (0.38) at the upper end of that range."]}, "run_times": {"this_property": ["Our DFT code, r²SCAN single point with density of states, 2 runs (16 atoms, 243 k-points, 1,024-point k-mesh for the density of states): 64 to 85 s each on 16 vCPUs (AMD EPYC).", "Of these, the runs added for the analysis of the shells (methods run: r²SCAN) used 17 vCPU-minutes.", "Of these, the runs added for the analysis of the Fermi level (methods run: r²SCAN) used 23 vCPU-minutes.", "A calculation may also rest on runs that weren't added for it."]}}